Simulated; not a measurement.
{"formula": "InBr3", "space_group": "R-3", "property": "point defect", "of": {"defect": "interstitial Li"}, "method": {"name": "DD-RSH-CAM supercell at one k-point, with the atoms held where r²SCAN+rVV10 left them after a search in PBEsol, and corrected for its size", "program": "VASP 6.6.1, with our DFT code for the band gap and the permittivities, and pydefect 0.10.1 for the correction"}, "notes": ["Charges from +1 to −1 were calculated, in a supercell of 48 atoms whose images lie 12.0 Å apart. There, at one mean-value k-point, away from Γ, VASP relaxed nine defect structures with PBEsol, and then, with r²SCAN+rVV10, the best at each charge that the defect held. A relaxation stops, often at its first step in the second functional, once it is predicted to gain under 4 meV more in the first or 8 meV in the second, and that gain is counted. One that runs out of steps may have up to 50 meV left. The size correction (after Kumagai and Oba) uses a static permittivity of 4.3 to 8.5 by axis.", "VASP then ran DD-RSH-CAM on four of the defect's structures and on the perfect cell, with the atoms held. Those are the states that were stable in r²SCAN or might become so, and the hybrid hasn't tested any other charge. The valence-band top is the perfect cell's highest level, moved by r²SCAN's step from its k-point to the true top, and the gap of 5.1 eV is DD-RSH-CAM's by our DFT code. DD-RSH-CAM's share of exact exchange falls from 100% at short range to 26% at long range, which is the inverse of the crystal's electronic permittivity, and is half way between at 0.4 Å.", "A charge more negative than 0 would be unusual for this defect, and isn't counted.", "Only the nearest neighbours are listed, so longer bonds may be left out.", "The remaining notes are on the crystal's structure and ground state.", "The gap of a halide in r²SCAN+rVV10 is typically 25 to 35% too narrow, by our tests."], "caution": "Some of these results are doubtful; see the notes after them.", "structure": {"cell": {"a": 6.721, "c": 18.9}, "sites": [["In", "6c", 0, 0, 0.1662], ["Br", "18f", 0.0011, 0.3467, 0.418]], "relaxed_in": "r²SCAN+rVV10", "starting_structure": "a calculated one from the Open Quantum Materials Database"}, "values": {"host_band_gap_eV": 5.09, "stable_charges": null, "transition_levels": null}, "ground_state": {"method": "r²SCAN+rVV10", "program": "our DFT code", "energy_above_hull_meV_per_atom": 0, "magnetic_order": "none"}, "notes_on_the_results": {"notes": ["As the Fermi level rises through the gap, the defect's charge seems to go from +1 to −1. (+1/−1) isn't settled, and came out 4.29 eV above the valence-band top and 0.80 eV below the conduction-band bottom. It takes more than one electron at once, but there the charge 0 lies 0.01 eV higher, so near that a negative U isn't shown.", "Counting from the valence-band top, the study from r²SCAN+rVV10's energies, in HSE06's gap of 3.8 eV, has (+1/0) at 2.87 eV. That puts (+1/0) 0.94 eV below HSE06's conduction-band bottom. That study's energy at a charge of 0 isn't plain r²SCAN's, whose self-interaction tends to spread a carrier. The trapped electron's energy is taken from its orbital, as calculated in the same structure without that carrier. Not all of that study's levels are settled.", "At a charge of +1, it has 6 Br at 2.73 to 2.75 Å. At a charge of −1, it has 6 Br at 2.61 to 2.82 Å.", "With self-interaction taken out, the study in r²SCAN traps an electron 0.94 eV from the conduction-band bottom, at a charge of 0. Methods can differ by half an eV or more on such a carrier, even on one structure.", "At a charge of −1 the defect has more electrons than its kind usually holds. The extra electrons may be trapped on the host's atoms beside it, and no run shows whether they would be lower if trapped far away.", "No starting structure put a second electron into the first one's distortion, so a state with two may lie lower than any here, which would deepen its level or add one."], "on_the_method": {"known_error": "This sort of defect wasn't checked systematically, but donors' levels deeper than 0.1 eV were 0.4 eV from measured ones on average, and anion vacancies' 0.2 eV."}}, "run_times": {"this_property": ["Our DFT code, r²SCAN DFPT permittivity and Born charges with their ground state (8 atoms, 50 k-points, further k-points of its own for the field's response): 15 s on 16 vCPUs (Intel Xeon).", "Our DFT code, RPA@r²SCAN dielectric matrix at one q-point with its ground state (8 atoms, 4 k-points, 1,028 empty bands, 150 eV screening cutoff): 24 s on 16 vCPUs (Intel Xeon).", "Our DFT code, DD-RSH-CAM single point (8 atoms, 25 k-points): 22 s on 16 vCPUs (Intel Xeon).", "Our DFT code, DD-RSH-CAM's screened stand-in single point with band energies (8 atoms, 25 k-points, bands at 5 k-points): 59 s on 16 vCPUs (Intel Xeon).", "Our DFT code, r²SCAN single point, 2 runs (8 atoms): 6 s (50 k-points) and 9 s (196 k-points) on 4 vCPUs (Intel Xeon).", "Our DFT code, r²SCAN single point with band energies, 4 runs (8 atoms): from 6 s (50 k-points, bands at 18 k-points) to 8 s (50 k-points, bands at 41 k-points) on 4 vCPUs (Intel Xeon), summing to 27 s.", "Our DFT code, HSE06 single point with band energies (8 atoms, 25 k-points, bands at 5 k-points): 52 s on 16 vCPUs (Intel Xeon).", "Our DFT code, r²SCAN DFPT Γ-point phonons, permittivity and Born charges with their ground state (8 atoms, 50 k-points, further k-points of its own for the field's response): 34 s on 16 vCPUs (Intel Xeon).", "pydefect, finite-size charge corrections, 15 runs: 2 to 5 s each on 4 vCPUs, summing to 41 s.", "Its runs, timed or not, include those on the perfect crystal, and the semilocal search for the defect's structures."]}}